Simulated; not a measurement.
{"formula": "MgIn2As2", "space_group": "P6_3/mmc", "property": "optical response and colour of a metal", "method": {"name": "r²SCAN", "program": "dft", "known_error": "In our tests on 21 metals, its reflectance near 633 nm missed the measured one by 4 percentage points in the median, but by 19 to 28 in copper, TiN and AuAl₂, and in an earlier test by 38 in VN."}, "notes": ["The spectrum is that of independent particles, without local fields or spin–orbit coupling. The free electrons' damping isn't calculated, but taken as 0.1 eV. The transitions between bands are smeared by 0.1 eV, and their lifetimes, which would smooth peaks and dips, are left out.", "A reflectance is a flat surface's at normal incidence, and the colour is that of its mirror reflection in daylight. They and ε are means over polarisations. The film is free-standing and has that mean ε, and the sunlight is AM1.5G. The sphere is far smaller than the wavelength, and a value for a range is a mean over photon energy.", "The lowest plasmon is taken as the first energy at which ε₁ rises through zero with an ε₂ under 2, or under 5 if that zero is sharp. The strongest peak of energy loss can lie far higher."], "structure": {"cell": {"a": 4.067, "c": 17.339}, "sites": [["Mg", "2a", 0, 0, 0], ["In", "4f", "1/3", "2/3", 0.169], ["As", "4f", "1/3", "2/3", 0.593]], "relaxed_in": "r²SCAN", "starting_structure": "a guess, made by putting other elements into another crystal's structure, and relaxing or resizing it with learned potentials"}, "values": {"unscreened_plasma_energy_of_free_electrons_eV": 1.85, "least_unscreened_plasma_energy_over_polarisations_eV": 1.54, "polarisation_of_plasmon_and_onset": "along c", "lowest_plasmon_eV": 0.58, "interband_onset_eV": 1.14, "width_of_clear_window_above_plasmon_eV": 0.56, "reflectance_percent": {"450 nm": 50, "550 nm": 45, "633 nm": 43, "650 nm": 42}, "permittivity_at_633_nm": {"ε1": 20, "ε2": 7.4}, "interband_ε2": {"0.5 eV": 0.37, "0.75 eV": 0.37, "1 eV": 0.34, "1.25 eV": 0.81, "1.5 eV": 2.4, "2 eV": 8.2, "3 eV": 25, "5 eV": 12}, "colour_CIELAB": {"L*": 73, "a*": 0, "b*": -5, "C*": 5}, "sunlight_absorbed_by_an_opaque_piece_percent": 60, "daylight_through_a_10_nm_film_percent": 28, "width_of_hyperbolic_range_eV": 0.06, "absorption_of_a_small_sphere_in_water_um2_per_um3": {"400 to 700 nm": 5.2, "700 to 1350 nm": 0.63}, "mean_interband_ε2_from_800_to_2500_nm": 0.78}, "ground_state": {"method": "r²SCAN", "program": "dft", "energy_above_hull_meV_per_atom": 62, "magnetic_order": "none"}, "notes_on_the_results": {"notes": ["The free electrons' plasma energy is 1.85 eV (1.5 across c and 2.4 along c). The plasmon is given for light polarised along c, where the crystal conducts best. With the transitions between bands, the lowest plasmon lies at 0.58 eV, where that polarisation's ε₁ rises through zero and ε₂, with the free electrons' part, is 2.9. With such a loss a zero counts only if its width is under a fifth of its energy, and this one's width is 0.10 eV, which depends on the assumed damping. By axis, the lowest plasmons are: none under 8 eV (a zero at 0.40 eV is too damped) across c and 0.58 eV along c.", "Up to 8 eV, the mean ε₂ of the transitions between bands has local peaks of 0.50 at 0.6 eV and 29 at 3.2 eV. For light polarised along c, the ε₂ of the transitions between bands first reaches 1 at 1.14 eV. It stays under 1 from the plasmon up to 1.14 eV, which is a clear window of 0.56 eV.", "At 633 nm, depending on the polarisation, it reflects 41% across c and 47% along c, a contrast of 6 points.", "Between 0.5 and 5 eV, a small sphere of it in water absorbs with its most prominent peak at 0.53 eV, where its cross-section for each volume is 6.0 μm² per μm³ and ε is −3.2 + 3.7i for the polarisation that absorbs most. By 5 eV that cross-section has risen further, to 45. The sphere's plasmon needs ε₁ near −3.5 and a small ε₂.", "From 0.46 eV to 0.52 eV the crystal is hyperbolic: ε₁ is negative for one polarisation and positive for another, and in both larger in size than ε₂. The loss matters least at 0.48 eV, where ε is 3.9 + 2.5i across c and −7.4 + 4.9i along c. Its lower end is set by the positive ε₁, and just beyond it ε is 2.6 + 2.9i across c. Its upper end is set by the negative ε₁, and just beyond it ε is −3.2 + 3.7i along c."]}, "run_times": {"this_property": ["r²SCAN single point with independent-particle optics (10 atoms, 363 k-points, 136 bands, k·p interpolation between the k-points): 70 s on 4 vCPUs (AMD EPYC)."]}}